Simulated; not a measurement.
{"property": "formation energy and charge levels of a defect in a 2D semiconductor or insulator", "host": "monolayer InSe (GaSe type)", "formula": "InSe", "defect": "Cl on a site of Se", "symbol": "Cl_Se", "series": ["Atoms on a site of Se, in monolayer InSe, with what is put in changing", "Monolayers with Cl on the site of an anion, with the host changing"], "method": "Plane-wave PAW DFT in our DFT code, on a free-standing monolayer that repeats only in its plane, with no symmetry and no vibrations. r²SCAN+rVV10 made 70 rough relaxations in a cell of 36 sites at one k-point, from different sites, remade bonds, random moves and net spins, and from the lowest neutral shapes among 120 relaxations in the learned potential PET-MAD and in another. r²SCAN+rVV10 relaxed the lowest few at each charge in the main cell of 144 sites at Γ, and HSE06, which has no dispersion here, relaxed the lowest few of those, and each charge's shape at the next. r²SCAN+rVV10 also tried HSE06's lowest. rev-vdW-DF2 relaxed only r²SCAN+rVV10's lowest, or failing that HSE06's. Each of these three functionals has its own lattice, which is held. Forces were brought under 0.025 eV/Å. The charges from −2 to +2 were tried. The screened hybrid is a single point on HSE06's structure. It is r²SCAN with a share of exact exchange that follows the sheet's calculated screening, from 14% at short range to 100% at long range. Spin–orbit coupling is only in the values that name it, which are single points with any moment along the normal. Each listed charge's lowest state in the main cell was tested by our DFT code's search for lower electronic states. A charged cell is corrected to a lone defect by our own form of the dielectric-slab correction (after Komsa and others, Phys. Rev. X 4, 031044), with r²SCAN+rVV10's static polarisabilities and the far atoms' potentials.", "lab_check_and_known_error": "This kind missed its lab check for levels, sites and ionisation energies, and passed it for the type of doping. The levels were measured by tunnelling in Mo and W dichalcogenides on substrates, while these sheets are free, and are themselves uncertain by 0.1 to 0.35 eV. With spin–orbit shifts added, HSE06's one-electron levels missed 21 measured depths by 0.30 eV on average (14% of the gap, against a mark of 10%), mostly by being shallower, and ordered 87% of clearly different pairs rightly. Its charge transition levels missed 12 by 0.29 eV (15%), the screened hybrid's by 0.27 (14%), and both ordered only 55% rightly. HSE06 had the measured type of doping in 24 of 26 cases, and the site, shape or spin in 10 of 14, some of them measured on thicker crystals, and two hosts' ionisation energies missed by 3% on average. Before doubtful measurements were set aside those were 25 of 29, 10 of 15 and, for three hosts, 6%. No formation energy was checked against a measurement. In r²SCAN+rVV10, and mostly in Mo and W dichalcogenides, a cell about twice as large moved formation energies and levels by 0.02 eV on average (under 1% of the mean energy or gap), though a shallow carrier's can move by 0.2. In that functional VASP repeated 49 formation energies to 0.02 eV on average (0.7% of their mean size), and 99 levels to under 0.01 eV (0.3% of the gap). In 59 cases from across this kind, a search with three times the starts found an HSE06 state that was over 0.1 eV lower (4% of a typical gap) at 10 of 195 charges, by up to 0.85 eV, though at none in a Mo or W dichalcogenide.", "definitions": "A defect counts as named while its guests stay near their sites and no other atom leaves its own by most of a bond. Other defects of the same atoms, such as swaps, weren't searched in full. Charge transition levels are thermodynamic, between the lowest shapes and spins found at each charge, and include the weakly screened energy of charging a sheet in vacuum. Of the band gaps, only the screened hybrid's and G₀W₀'s have that energy too, so a level just beyond another method's edge (a negative depth) can be inside a free sheet's gap. The screened hybrid's depths can be a few tenths of an eV too large, as its gap is mostly wider than G₀W₀'s and lacks spin–orbit coupling. A substrate or a dielectric would narrow the gap, and make donors and acceptors shallower. A carrier spreads over the cell if its mean weight on the outer half of the atoms is over 60% of that on all. A charge that is only such a carrier isn't counted, and a method that doesn't hold a charge has no value for its levels. A defect that is positive at mid-gap acts as a donor, and one that is negative as an acceptor, while a neutral one may still be a deep trap. There two charges are given where a level lies within 0.1 eV, and a neutral defect's spread carrier counts as given up. The screening length is 2π times the in-plane polarisability. One-electron levels are Kohn–Sham eigenvalues above that method's valence band, aligned by the far atoms with no charge correction. They're among the ten bands on either side of the last filled one, less those that spread over the cell. Without spin or spin–orbit coupling each holds two electrons. HSE06's solid reservoirs have r²SCAN+rVV10's cells, which are scaled to its own minimum unless they hold layers, chains or molecules. In a limit that is rich in one of the host's elements, the monolayer sets the other's, and no further compound is considered. A method in which the monolayer is unstable against its elements has no such limits. Heights count from the bent sheet, and nearest atoms are in Å from the defect's middle, with z along the normal. Moments are Hirshfeld's. A small v is a vacancy.", "notes": ["At the charge +2, r²SCAN+rVV10 didn't hold a further hole at the defect.", "In r²SCAN+rVV10 the level to the charge -2 lies well inside the conduction band, and isn't listed."], "host_values": {"lattice_constants_Å": {"HSE06": [4.039], "r²SCAN+rVV10": [4.007], "rev-vdW-DF2": [4.049]}, "bonds_in_HSE06_Å": {"In–Se": [2.65], "In–In": [2.8]}, "band_gap_eV": {"HSE06": 2.27, "screened hybrid": 3.18, "r²SCAN+rVV10": 2.07, "rev-vdW-DF2": 1.46, "r²SCAN+rVV10 with spin–orbit coupling": 2.05, "G₀W₀ from r²SCAN, on HSE06's structure": 3.02}, "valence_band_from_the_vacuum_eV": {"HSE06": -6.43, "screened hybrid": -6.95, "r²SCAN+rVV10": -6.27, "rev-vdW-DF2": -6.16, "r²SCAN+rVV10 with spin–orbit coupling": -6.24}, "static_screening_length_in_r²SCAN+rVV10_Å": 40.1, "carriers_trapped_by_the_perfect_sheet": {"about": "In the same cells and methods, the sheet with no defect was searched for a pair of holes or of electrons that traps itself, from joined atoms and broken bonds, and in HSE06 for a single carrier, from a few distortions. A positive depth means that they are lower trapped than in the band, and a negative one that the state is metastable. No barrier to trapping was calculated, and none of this was checked against a measurement.", "states": [{"carriers": "a hole", "structure_in_HSE06": "No bond is made or broken. The largest moment is 0.09 μB, on Se.", "transition": "(+1/0)", "above_the_valence_band_eV": {"HSE06": -0.24, "screened hybrid": 0.2}}, {"carriers": "two holes", "structure_in_HSE06": "One In lies 1.09 Å outwards from a site of In, with 3 Se at 2.52 Å. One In lies 1.09 Å outwards from a site of In, with 3 Se at 2.52 Å. Those two sites are 2.80 Å apart, one above the other.", "transition": "(+2/0)", "above_the_valence_band_eV": {"HSE06": -0.41, "screened hybrid": -0.05, "r²SCAN+rVV10": -0.74}}]}, "formation_energy_eV_per_formula_unit": {"HSE06": -1.29, "r²SCAN+rVV10": -1.2, "rev-vdW-DF2": -0.89}}, "formation_energy_when_neutral_eV": {"caution": "Some of these results are doubtful; see the notes after them.", "from Cl₂ gas and solid Se (P3_121)": {"HSE06": 0.82, "r²SCAN+rVV10": 0.53, "rev-vdW-DF2": 0.03}, "on the two limits": "They are lower bounds, since a guest's own compounds with the host's elements may form first, which can raise them by several eV.", "In-rich, with Cl from Cl₂ gas": {"HSE06": -0.47, "r²SCAN+rVV10": -0.67, "rev-vdW-DF2": -0.86}, "Se-rich, with Cl from Cl₂ gas": {"HSE06": 0.82, "r²SCAN+rVV10": 0.53, "rev-vdW-DF2": 0.03}, "notes_on_the_results": {"caution": ["A carrier spreads over the cell, so this value depends on the cell's size. In r²SCAN+rVV10 it moves by +0.26 eV from Γ to the zone's boundary."]}}, "charge_with_the_Fermi_level_at_mid_gap": {"HSE06": "+1", "screened hybrid": "+1", "r²SCAN+rVV10": "+1", "rev-vdW-DF2": "+1"}, "charges_stable_within_the_gap": {"HSE06": [1, 0, -1], "screened hybrid": [1, -1]}, "charge_transition_levels": [{"transition": "(+1/0)", "caution": "Some of these results are doubtful; see the notes after them.", "from_the_vacuum_eV": {"HSE06": -4.57, "screened hybrid": -4.54, "r²SCAN+rVV10": -4.6, "rev-vdW-DF2": -5.07, "r²SCAN+rVV10 with spin–orbit coupling": -4.59}, "above_the_valence_band_eV": {"HSE06": 1.86, "screened hybrid": 2.41, "r²SCAN+rVV10": 1.67, "rev-vdW-DF2": 1.09, "r²SCAN+rVV10 with spin–orbit coupling": 1.65}, "below_the_conduction_band_eV": {"HSE06": 0.41, "screened hybrid": 0.77, "r²SCAN+rVV10": 0.4, "rev-vdW-DF2": 0.37, "r²SCAN+rVV10 with spin–orbit coupling": 0.4}, "notes_on_the_results": {"caution": ["A carrier spreads over the cell, so this is a shallow, band-like level whose depth is mostly set by the cell's size, above all in the screened hybrid. In r²SCAN+rVV10 it moves by +0.25 eV from Γ to the zone's boundary. In the screened hybrid the charge 0 is never the lowest (negative U)."]}}, {"transition": "(0/-1)", "caution": "Some of these results are doubtful; see the notes after them.", "from_the_vacuum_eV": {"HSE06": -4.49, "screened hybrid": -4.61, "r²SCAN+rVV10": -4.58, "rev-vdW-DF2": -4.41, "r²SCAN+rVV10 with spin–orbit coupling": -4.57}, "above_the_valence_band_eV": {"HSE06": 1.95, "screened hybrid": 2.33, "r²SCAN+rVV10": 1.69, "rev-vdW-DF2": 1.75, "r²SCAN+rVV10 with spin–orbit coupling": 1.67}, "below_the_conduction_band_eV": {"HSE06": 0.32, "screened hybrid": 0.84, "r²SCAN+rVV10": 0.38, "rev-vdW-DF2": -0.28, "r²SCAN+rVV10 with spin–orbit coupling": 0.38}, "notes_on_the_results": {"caution": ["A carrier spreads over the cell at one of the two charges, so this value depends on the cell's size. In r²SCAN+rVV10 it moves by -0.22 eV from Γ to the zone's boundary. In the screened hybrid the charge 0 is never the lowest (negative U)."]}}, {"transition": "(+1/-1)", "from_the_vacuum_eV": {"HSE06": -4.53, "screened hybrid": -4.58, "r²SCAN+rVV10": -4.59, "rev-vdW-DF2": -4.74, "r²SCAN+rVV10 with spin–orbit coupling": -4.58}, "above_the_valence_band_eV": {"HSE06": 1.9, "screened hybrid": 2.37, "r²SCAN+rVV10": 1.68, "rev-vdW-DF2": 1.42, "r²SCAN+rVV10 with spin–orbit coupling": 1.66}, "below_the_conduction_band_eV": {"HSE06": 0.36, "screened hybrid": 0.81, "r²SCAN+rVV10": 0.39, "rev-vdW-DF2": 0.04, "r²SCAN+rVV10 with spin–orbit coupling": 0.39}}], "agreement_of_the_methods": "HSE06, r²SCAN+rVV10 and rev-vdW-DF2 agree on the sign of the formation energy from the elements, and span 0.79 eV, or 96% of the largest. HSE06, screened hybrid, r²SCAN+rVV10 and rev-vdW-DF2 agree on its charge at mid-gap. From the vacuum, the 4 functionals' (+1/0) levels span 0.53 eV, or 23% of HSE06's gap. From the vacuum, the 4 functionals' (0/-1) levels span 0.20 eV, or 9% of HSE06's gap. From the vacuum, the 4 functionals' (+1/-1) levels span 0.21 eV, or 9% of HSE06's gap.", "states": [{"charge": 1, "method": "HSE06", "net_spin_μB": 0, "structure": "One Cl lies 0.37 Å inwards from a site of Se, with 3 In at 2.73 Å.", "Bader_charges_e": ["Cl -0.67"], "one_electron_levels_in_the_gap_eV": {"HSE06": [], "r²SCAN+rVV10 with spin–orbit coupling": []}, "charge_correction_eV": 0.68, "nearest_atoms": ["Cl 0.00 0.00 2.20", "In 0.00 -2.54 1.25", "In 2.21 1.27 1.24", "In -2.21 1.27 1.24", "Se -2.01 -3.48 2.63", "Se 2.01 -3.48 2.63", "Se 2.00 3.47 2.63", "Se -2.01 3.47 2.63", "Se 4.01 -0.01 2.63", "Se -4.01 -0.01 2.63"]}, {"charge": 0, "method": "HSE06", "net_spin_μB": 1, "structure": "One Cl lies 0.31 Å inwards from a site of Se, with 3 In at 2.72 Å.", "Bader_charges_e": ["Cl -0.67"], "electrons_spread_over_the_cell": 1, "one_electron_levels_in_the_gap_eV": {"HSE06": [], "r²SCAN+rVV10 with spin–orbit coupling": []}, "nearest_atoms": ["Cl 0.00 0.00 2.27", "In 0.00 -2.52 1.26", "In 2.19 1.26 1.26", "In -2.19 1.26 1.25", "Se -2.01 -3.48 2.63", "Se -2.01 3.48 2.63", "Se 2.01 -3.48 2.63", "Se 2.01 3.48 2.63", "Se -4.02 0.00 2.63", "Se 4.02 0.00 2.63"], "next_states_found": [{"higher_by_eV": {"HSE06": 0.03}, "net_spin_μB": 1, "structure": "One Cl lies 0.17 Å outwards and 0.52 Å sideways from a site of Se, with 2 In at 2.61 Å. From it, that site's other neighbours are 1 In at 3.19 Å."}]}, {"charge": -1, "method": "HSE06", "net_spin_μB": 0, "structure": "One Cl lies 0.84 Å outwards and 0.82 Å sideways from a site of Se, with 1 In at 2.45 Å. From it, that site's other neighbours are 2 In at 3.31 Å. Of the host's atoms, these have drawn together: In–In from 4.04 to 2.98 Å.", "Bader_charges_e": ["Cl -0.67"], "one_electron_levels_in_the_gap_eV": {"HSE06": ["0.05: filled, 66% on Se, 34% on In", "0.15: filled, 66% on Se, 34% on In", "1.03: filled, 58% on In, 35% on Se, 7% on Cl"], "r²SCAN+rVV10 with spin–orbit coupling": ["0.05 (×2): filled", "0.15 (×2): filled", "1.00 (×2): filled"]}, "charge_correction_eV": 0.69, "nearest_atoms": ["Cl 0.00 0.00 3.54", "In -1.04 -2.31 1.41", "In -2.53 0.27 1.41", "In 1.39 0.81 1.70", "Se 3.50 -0.39 2.72", "Se 1.41 3.24 2.72", "Se -2.63 2.79 2.59", "Se 1.10 -3.67 2.59", "Se -2.82 -3.90 2.65", "Se -4.80 -0.48 2.65"]}], "lowest_neutral_shapes_of_the_search": [{"method": "r²SCAN+rVV10, roughly, in the small cell", "above_the_lowest_eV": 0.0, "net_spin_μB": 1, "structure": "One Cl lies 0.21 Å outwards and 0.50 Å sideways from a site of Se, with 2 In at 2.60 and 2.63 Å. From it, that site's other neighbours are 1 In at 3.14 Å."}, {"method": "r²SCAN+rVV10, roughly, in the small cell", "above_the_lowest_eV": 0.02, "net_spin_μB": 1, "structure": "One Cl lies 0.37 Å inwards and 0.11 Å sideways from a site of Se, with 2 In at 2.62 Å. From it, that site's other neighbours are 1 In at 3.26 Å."}], "run_times": ["r²SCAN+rVV10 single point in our DFT code (36 atoms): 12 s on 4 vCPUs (AMD EPYC).", "r²SCAN+rVV10 rough relaxations of the search, up to eight in turn, in our DFT code, 16 runs (36 atoms): 56 to 3,916 s each on 4 vCPUs (AMD EPYC, Intel Xeon).", "relaxations with a learned potential, and not DFT (36 atoms): 12 s on one shared H100.", "relaxations with the learned potential PET-MAD, and not DFT (36 atoms): 52 s on 16 vCPUs (Intel Xeon).", "r²SCAN+rVV10 single point in our DFT code, 5 runs (144 atoms): 79 to 210 s each on 16 vCPUs (AMD EPYC).", "r²SCAN+rVV10 relaxation in our DFT code, 8 runs (144 atoms): 162 to 600 s each on 16 vCPUs (AMD EPYC, Intel Xeon).", "HSE06 single point in our DFT code (144 atoms): 15 s on one H200.", "HSE06 relaxation in our DFT code, 4 runs (144 atoms): 289 to 872 s each on 16 vCPUs (AMD EPYC).", "HSE06 relaxation in our DFT code, 2 runs (144 atoms): 17 to 38 s each on one H200.", "HSE06 search for a lower electronic state in our DFT code, 3 runs (144 atoms): 42 to 60 s each on one H200.", "r²SCAN+rVV10 search for a lower electronic state in our DFT code, 3 runs (144 atoms): 276 to 780 s each on 16 vCPUs (AMD EPYC, Intel Xeon).", "screened hybrid single point in our DFT code (144 atoms): 53 s on one H200.", "screened hybrid single point with a search for a lower electronic state in our DFT code (144 atoms): 81 s on one H100.", "rev-vdW-DF2 single point in our DFT code (144 atoms): 48 s on 16 vCPUs (AMD EPYC).", "rev-vdW-DF2 relaxation with a search for a lower electronic state in our DFT code, 3 runs (144 atoms): 146 to 380 s each on 16 vCPUs (AMD EPYC).", "r²SCAN+rVV10 spin–orbit single point in our DFT code (144 atoms): 18 s on one H200.", "r²SCAN+rVV10 spin–orbit single point with a search for a lower electronic state in our DFT code, 3 runs (144 atoms): 17 to 53 s each on one H200.", "HSE06 search for a lower electronic state in our DFT code, in which at least one calculation stopped for want of memory (144 atoms): 1,226 s on 16 vCPUs (Intel Xeon).", "HSE06 search for a lower electronic state in our DFT code (144 atoms): 1,000 s on 60 vCPUs (Intel Xeon).", "screened hybrid single point with a search for a lower electronic state in our DFT code, 2 runs (144 atoms): 75 to 173 s each on one H200.", "r²SCAN+rVV10 search for a lower electronic state in our DFT code, in which at least one calculation stopped for want of memory (144 atoms): 259 s on 16 vCPUs (AMD EPYC).", "r²SCAN+rVV10 search for a lower electronic state in our DFT code (144 atoms): 18 s on one H200."]}